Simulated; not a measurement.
{"material": "A free film of hexagonal (P-3m1) La2O3 with (10-10) faces, 2 layers of cations thick, at its crystal's own lattice, bare", "series": ["A free film of hexagonal (P-3m1) La2O3 with (10-10) faces, at its crystal's own lattice, bare. What changes is the thickness."], "method": "Plane-wave PAW DFT in VASP 6.6.1, with static nuclei and a 600 eV cutoff, on a neutral periodic film of La4O6 with 14 Å of vacuum and a dipole correction. It was cut from the crystal's r²SCAN+rVV10 structure (indexed on a cell of 3.927, 3.927 and 6.079 Å at 90.0°, 90.0° and 120.0°), with a face of 3.927 × 6.079 Å at 90.0°. Energies are on a 3×1 k-mesh that is shifted off Γ. Levels are on a 4×2 one with Γ, which can miss a band's edge, and so are HSE06's energies, as differences from r²SCAN+rVV10's. One-shot HSE06 is HSE06's energy and levels on r²SCAN+rVV10's orbitals, without self-consistency. There is no vibrational energy, substrate or electrode. The learned potential PET-MAD, with an electrostatic term of ours, relaxed 172 arrangements of a face on 1 cut between the layers of cations, with the inside held, and then 30 whole films. With its steps, r²SCAN+rVV10 relaxed 2 structures, and this is the lowest that keeps the phase. The others ended -1.45 eV from it. No larger cell was searched, and no other phase unless the film fell into it. Every atom was free, with no symmetry. The other functionals' values are single points on that structure and on its crystal's. By our own marks, a film keeps its phase if at most a twentieth of its middle layers' bonds break, as few are new, and as vectors they lie within 0.35 Å of the crystal's on average. A bond that moves by over 1.2 Å counts as broken.", "known_errors": ["r²SCAN+rVV10's bare surface energies, as means over Wulff shapes, against 17 measured on oxides, nearly all by calorimetry on powders: 28% off on average (our mark is 25%), and 7 are too large in size; the changes between them are 79% off (mark 50%), and 37 of 49 go the right way. This missed our marks. The measurements disagree too: monoclinic ZrO2 has 3.45 J/m² by its heat of solution (Radha et al., 2009), and 1.93 by that of adsorbing water (Drazin and Castro, 2015).", "r²SCAN+rVV10's shifts of the outer atoms, against 18 from diffraction on TiO2, Al2O3, MgO and ZnO: 64% off on average (our mark is 40%), and 12 are too large in size; 16 of 18 have the right sign. This missed our marks.", "The crystals' ionisation energies in HSE06, one-shot or self-consistent, against 9 from photoemission on oxides and GaN: 7% off on average (our mark is 10%), and 3 are too large in size; the changes between them are 71% off (mark 50%), and 24 of 27 go the right way. This missed our marks.", "A search with twice the effort, from another seed, found a lower form, by over 0.02 J/m², in 0 of 40 bare films that keep their phase. The largest gain was 0.00 J/m², or 0% of their mean surface energy.", "The records give the forms so found, but a film with no such start may have missed as much.", "In PBEsol, Quantum ESPRESSO's energies for each area differ from VASP's by 1.1% on average, in 82 of our bare films.", "On average over the 28 of our bare La2O3 films that had both, one-shot HSE06 differs from self-consistent HSE06 by 0.1% in the energy for each area, +0.13 eV (+2.4%) in the ionisation energy and +0.15 eV (+3.5%) in the gap."], "doubts": ["Some of these results are doubtful; see the notes after them."], "thickness_at_the_crystal's_density_nm": 0.68, "r²SCAN+rVV10_phase": "Of the 8 bonds that its middle has as cut, it has broken 0, and it has made 0 new. As vectors they lie 0.31 Å from the crystal's. The coordination there is 4.5. So it keeps its phase. It is only metastable, as another film that was found lies 1.45 eV a cell (363 meV per cation) lower in r²SCAN+rVV10, at the same lattice. Of the 8 bonds that that one's middle has as cut, it has broken 7, and it has made 0 new. As vectors they lie 1.84 Å from the crystal's. The coordination there is 5.3. So it has left its phase, as it was cut.", "energies": {"about": "The film's energy over that of its crystal, for the area of its two faces, so it's their mean.", "surface_energy_J_per_m2": {"r²SCAN+rVV10": 1.566, "r²SCAN": 1.353, "PBEsol": 1.309, "LDA": 1.526, "one-shot HSE06": 1.234, "HSE06": 1.236, "spread_as_percent_of_the_main_value": 21}, "the_compound's_usual_phase": "hexagonal (P-3m1)", "the_film's_energy_over_that_phase's_crystal_meV_per_cation": {"r²SCAN+rVV10": 1166.3, "r²SCAN": 1008.0, "PBEsol": 975.3, "LDA": 1136.9, "one-shot HSE06": 919.4, "HSE06": 920.5}}, "r²SCAN+rVV10_stress": {"about": "The film's stress beyond its crystal's, as the mean of its two faces. It's positive where a face would shrink, and x is along the cell's first axis.", "surface_stress_N_per_m": {"xx": 3.38, "yy": -0.76, "xy": 0.19}}, "levels_eV": {"the_top's_vacuum_over_the_bottom's": {"r²SCAN+rVV10": 0.0, "r²SCAN": 0.0, "PBEsol": 0.0, "LDA": 0.0, "HSE06": 0.0}, "about_the_edges": "Against the vacuum beside each face. The film's own edges are its last filled and first empty levels, wherever in the film they lie. The crystal's edges are those of the bulk, placed by the mean potential at the middle layers' cations, so they leave out surface states and confinement.", "the_film's_own_edges": {"r²SCAN+rVV10": {"top": {"ionisation_energy": 5.34, "electron_affinity": 2.11}, "bottom": {"ionisation_energy": 5.33, "electron_affinity": 2.11}, "gap": 3.23}, "one-shot HSE06": {"top": {"ionisation_energy": 6.05, "electron_affinity": 1.86}, "bottom": {"ionisation_energy": 6.05, "electron_affinity": 1.86}, "gap": 4.19}, "HSE06": {"top": {"ionisation_energy": 5.98, "electron_affinity": 1.91}, "bottom": {"ionisation_energy": 5.98, "electron_affinity": 1.91}, "gap": 4.07}}, "the_crystal's_edges": {"r²SCAN+rVV10": {"top": {"ionisation_energy": 5.92, "electron_affinity": 1.68}, "bottom": {"ionisation_energy": 5.91, "electron_affinity": 1.68}, "gap": 4.23}, "one-shot HSE06": {"top": {"ionisation_energy": 6.64, "electron_affinity": 1.2}, "bottom": {"ionisation_energy": 6.64, "electron_affinity": 1.2}, "gap": 5.44}, "HSE06": {"top": {"ionisation_energy": 6.64, "electron_affinity": 1.27}, "bottom": {"ionisation_energy": 6.63, "electron_affinity": 1.26}, "gap": 5.37}}}, "r²SCAN+rVV10_structure": {"about": "Coordinations are Hoppe's effective ones, with their weighted bond lengths. An anion's charge is Bader's, with its hydrogens'. A face's anions are those down to 1.2 Å under its outer layer of cations. As cut, each layer has cations at more than one height, and the spacings are between the layers' mean heights, not between single planes.", "space_group_within_0.05_A": "P-1", "its_cut_leaves_two_like_faces": true, "the_crystal": {"coordination": 6.0, "bond_A": 2.45, "bader_charge_e": 2.08, "anions": ["2 O on 4 cations at 2.38 Å, -1.36 e", "1 O on 6 cations at 2.71 Å, -1.43 e"]}, "layers_of_cations_from_the_top": {"coordination": [4.5, 4.5], "bond_A": [2.377, 2.377], "bader_charge_e": [2.06, 2.06]}, "their_changes_from_the_crystal's_percent": [-1.5], "each_face's_anions_and_any_foreign_ones_inside": {"top": ["1 O on 2 cations at 2.20 Å, -1.34 e", "2 O on 4 cations at 2.48 Å, -1.39 e"], "bottom": ["1 O on 2 cations at 2.20 Å, -1.34 e", "2 O on 4 cations at 2.48 Å, -1.39 e"]}, "cell_A": [[3.927, 0.0, 0.0], [0.0, 6.079, 0.0], [0.0, 0.0, 21.2]], "fractional_positions": {"O": "0.9422 0.3396 0.6687; 0.0073 0.9734 0.5626; 0.4788 0.3754 0.5396; 0.0004 0.6238 0.4604; 0.4718 0.0257 0.4374; 0.5368 0.6594 0.3313", "La": "0.4345 0.2129 0.6388; 0.4966 0.7563 0.5193; 0.9826 0.2429 0.4807; 0.0447 0.7863 0.3611"}}, "notes_on_the_results": {"doubts": ["Any faces with which it leaves its phase are passed over, so its faces needn't be those that it has at other thicknesses.", "No barrier towards the lower film was calculated, so this one may only rest on a shoulder on the way there."]}, "run_times": ["a crystal's r²SCAN+rVV10 relaxation in VASP, with steps from PET-MAD (5 atoms): 461 s on 8 vCPUs (AMD EPYC).", "a search of the faces with the learned potential PET-MAD, 2 runs (10 atoms): 58 to 102 s each on 16 vCPUs (AMD EPYC, Intel Xeon).", "a film's r²SCAN+rVV10 relaxation in VASP, with steps from PET-MAD, 2 runs (10 atoms): 360 to 383 s each on 8 vCPUs (AMD EPYC).", "a film's single points in VASP, in r²SCAN+rVV10, r²SCAN, PBEsol and the LDA, with Bader's charges by critic2 (10 atoms): 291 s on 8 vCPUs (AMD EPYC).", "a film's one-shot HSE06 single point in VASP, after one in r²SCAN+rVV10 (10 atoms): 201 s on 16 vCPUs (AMD EPYC).", "a film's HSE06 single point in VASP, after one in r²SCAN+rVV10 (10 atoms): 794 s on 16 vCPUs (AMD EPYC).", "a crystal's single points in VASP, in r²SCAN+rVV10, r²SCAN, PBEsol and the LDA, with Bader's charges by critic2, 2 runs (5 atoms): 144 to 186 s each on 8 vCPUs (AMD EPYC, Intel Xeon).", "a crystal's one-shot HSE06 single point in VASP, after one in r²SCAN+rVV10, 2 runs (5 atoms): 145 to 155 s each on 8 vCPUs (AMD EPYC).", "a crystal's HSE06 single point in VASP, after one in r²SCAN+rVV10, 2 runs (5 atoms): 1,448 to 1,487 s each on 16 vCPUs (AMD EPYC)."]}